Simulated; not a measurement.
{"formula": "Ca4SnSe5", "space_group": "C2/m", "property": "dielectric response", "method": {"name": "r²SCAN perturbation theory for the field, and r²SCAN+rVV10 finite displacements for the vibrations, at 0 K", "program": "dft", "known_error": "In our tests against measurements, in r²SCAN, electronic permittivities of main-group and closed-shell compounds were typically 4% too high (65 crystals), and static ones under 20 were 4% off (85, mostly measured at room temperature)."}, "notes": ["The indices and the reflectance, at normal incidence, hold well below the gap and above the vibrations, and the polarisability is by Clausius and Mossotti's relation. A single permittivity is a mean over directions, and the single index and the reflectance follow from the mean electronic permittivity. The principal indices are listed lowest first, and the birefringence is their spread.", "Tensors have x along a and y in the plane of a and b, and a Born tensor is that of the atom at its site's listed position, with a row for each direction of the field. An element's sites are numbered in the structure's order.", "The listed frequencies are harmonic, at Γ and transverse, with each degenerate set given once. Stability away from Γ wasn't calculated.", "The values leave out spin–orbit coupling.", "The remaining notes are on the crystal's structure and ground state.", "The gap in r²SCAN+rVV10 is typically 20 to 30% too narrow, by our tests."], "values": {"static_permittivity": 19.9, "electronic_permittivity": 6.41, "ionic_permittivity": 13.5, "refractive_index": 2.53, "principal_refractive_indices": [2.513, 2.526, 2.558], "birefringence": 0.046, "reflectance_below_the_gap": 0.188, "electronic_polarisability_Å3_per_formula_unit": 40.2, "static_permittivity_tensor": [[16.8, 0, 1.7], [0, 24.3, 0], [1.7, 0, 18.7]], "electronic_permittivity_tensor": [[6.33, 0, 0.03], [0, 6.54, 0], [0.03, 0, 6.36]], "born_charges_e": [{"site": "Ca1", "mean": 2.38, "tensor": [[2.67, 0, 0], [0, 2.31, 0], [0.04, 0, 2.17]]}, {"site": "Ca2", "mean": 2.38, "tensor": [[2.21, 0, -0.12], [0, 2.3, 0], [-0.09, 0, 2.62]]}, {"site": "Sn", "mean": 3.8, "tensor": [[3.43, 0, 0.27], [0, 4.28, 0], [0.2, 0, 3.68]]}, {"site": "Se1", "mean": -2.45, "tensor": [[-2.42, 0, 0.25], [0, -2.37, 0], [-0.12, 0, -2.56]]}, {"site": "Se2", "mean": -2.63, "tensor": [[-2.47, 0, -0.41], [0, -2.24, 0], [-0.33, 0, -3.17]]}, {"site": "Se3", "mean": -2.81, "tensor": [[-2.91, 0, 0.28], [0, -3.33, 0], [0.34, 0, -2.18]]}], "infrared_active_frequencies_cm-1": [57, 74, 86, 91, 104, 113, 118, 146, 151, 171, 181, 182, 183, 201, 214], "permittivity_that_each_adds": [3.43, 2.08, 0.77, 0.72, 0.56, 0.87, 0.03, 0.12, 0.25, 0.12, 1.11, 1.45, 1.56, 0.37, 0.06], "other_optical_frequencies_cm-1": [86, 100, 112, 122, 142, 147, 160, 172, 182, 183, 224, 228], "highest_polar_longitudinal_frequency_cm-1": 256}, "structure": {"cell": {"a": 13.953, "b": 4.191, "c": 10.306, "beta": 119.58}, "sites": [["Ca", "4i", 0.202, 0, 0.798], ["Ca", "4i", 0.4024, 0, 0.6022], ["Sn", "2a", 0, 0, 0], ["Se", "2c", 0, 0, 0.5], ["Se", "4i", 0.2011, 0, 0.3041], ["Se", "4i", 0.3966, 0, 0.1022]], "relaxed_in": "r²SCAN+rVV10", "starting_structure": "a calculated one from the Alexandria database"}, "ground_state": {"method": "r²SCAN+rVV10", "program": "dft", "energy_above_hull_meV_per_atom": 30, "magnetic_order": "none"}, "notes_on_the_results": {"notes": ["Of the 13.5 that the ions add to the mean permittivity, 3.43 comes from the vibration at 57 cm⁻¹ (kinetic energy 82% Sn and 13% Se), 2.08 from that at 74 cm⁻¹ (52% Sn, 37% Se and 12% Ca) and 1.56 from that at 183 cm⁻¹ (68% Ca and 32% Se). The polar vibrations' mean frequency, weighted by what each adds and taken over inverse squares, is 84 cm⁻¹.", "The lowest optical vibration's kinetic energy is 82% Sn and 13% Se, and the highest one's 99% Ca.", "The structure's symmetry forbids piezoelectricity."]}, "run_times": {"this_property": ["r²SCAN+rVV10 finite-difference Γ-point phonons with their ground state (10 atoms, 81 k-points): 2.8 min on 16 vCPUs (Intel Xeon).", "r²SCAN DFPT permittivity and Born charges with their ground state (10 atoms, 81 k-points, further k-points of its own for the field's response): 52 s on 16 vCPUs (Intel Xeon).", "Together these used 59 vCPU-minutes."]}}